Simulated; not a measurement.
{"material": "amorphous SiO₂/largely crystalline HfO₂ with an oxide layer of 50% Ca and 50% Pb", "family": "dipole layers between amorphous silica and largely crystalline hafnia", "design": {"dopant": "Ca", "codopant": "Pb", "share": 50}, "added_cations_1e14_per_cm2": {"Ca": 3.63, "Pb": 3.63}, "method": "Learned potentials made this structure. NEP89 quenched the two films, and PET-MAD relaxed them, and then, with every mass set to 25 u, melted the middle of the stack at 5000 K, held it at 3200 K for 4.5 ps, cooled it to 1400 K in 9 ps and then to 100 K, and relaxed it. r²SCAN at 500 eV (PAW, Γ point, dipole correction) then relaxed it for up to 12 steps, towards 0.12 eV/Å. Atoms tagged 0 stayed where the potentials put them, and those tagged 2 moved as one body. The undoped stacks' and crystalline oxides' values were calculated beforehand in the DFT code, with the same PAW files. A threshold shift is the vacuum step of a blank, which is the same stack with a layer of HfO₂, less this stack's.", "check_against_measurements": "This method missed its check: for six elements, differences between mean shifts were 0.32 V off, where 0.25 was allowed and predicting no change gives 0.44. That supports a large change's direction, and not its size. The other quantities are unchecked. No measured shift was compared for Ca. No measured shift was compared for Pb.", "limits": "There is no silicon channel, gate metal or fixed charge, and the layer was put at the interface by hand. The potentials have no explicit long-range electrostatics. PET-MAD's energies favour large dipoles more than r²SCAN's do, so it probably exaggerates differences between layers. The slab's free faces can set its gap. The melt's height is fixed by an assumed volume for each oxide, which the added thickness mostly repeats.", "note": "This is one small glass. Its step scatters from glass to glass by 0.6 to 1.2 V, depending on the layer, so only the mean of many is a prediction. A state's shares are as the DFT code divides it among the atoms, and another division would give other shares.", "zero_of_the_shifts": "The blank only adds HfO₂ to HfO₂, which should shift nothing, yet its vacuum step lies 0.26 ± 0.05 V from that of the stack with no layer, for an unknown cause. So the zero of these shifts is unsure by about that much, and those from the blank were mostly more negative than the measured ones.", "threshold_shift_of_all_cells_V": {"mean": -0.841, "standard_error": 0.073, "cells": 128, "mean_from_the_stack_with_no_layer": -0.576}, "r2SCAN": {"vacuum_step_hafnia_less_silica_eV": 0.712, "slab_gap_eV": 2.724, "highest_filled_state_shares": {"O": 0.95, "Si": 0.0, "Hf": 0.04, "Pb": 0.01, "Ca": 0.0}, "lowest_empty_state_shares": {"O": 0.36, "Si": 0.03, "Hf": 0.0, "Pb": 0.6, "Ca": 0.01}, "threshold_shift_V": -1.508, "largest_force_left_eV_per_angstrom": 0.108, "dopants": {"Ca": {"effective_coordination_number": 4.11, "oxygen_bond_angstrom": 2.29, "share_of_its_oxygens_on_Si": 0.6, "share_of_its_oxygens_on_Hf": 0.47}, "Pb": {"effective_coordination_number": 3.28, "oxygen_bond_angstrom": 2.334, "share_of_its_oxygens_on_Si": 0.5, "share_of_its_oxygens_on_Hf": 0.64}}, "Si_O_Si_bridges": 43, "oxygens_on_one_Si": 10, "O_O_bonds": 0}, "structure_from_the_learned_potentials": {"cell_angstrom": [10.5, 10.5, 29.0], "elements": "O Si O O Si O O O Si O O O Si Si O O Si O O Si Si Si O O O O O O O Si Si O O Si O Si Si O Si O O O O O O O Si O O Si O Si O Si O Si O O O Si O O O Si O O Si Si O O O O O O Hf O O Hf O Hf O Hf O O Hf O O O O O O Hf O O Hf Hf O O Hf O Hf O O O O O O Hf Hf Hf O Hf O Hf Hf O Hf O O O O Hf O O O Hf Hf O O Hf O O O Hf O O Hf O O O Hf O O O O O O O O O O Pb O Ca Pb Ca Pb Pb Ca Ca", "tags": "1110100111100111100000000110110111001101000010001111101001101001000010112221222212112121221121211111221121111122211211221122122112221211122212211111111111111111", "positions_angstrom": [[1.388, 7.069, 12.71], [1.937, 8.234, 11.661], [6.0, 6.16, 9.075], [5.727, 4.44, 7.305], [4.699, 9.347, 12.969], [9.86, 3.636, 5.906], [4.069, 10.345, 7.644], [7.507, 7.706, 10.408], [10.251, 0.017, 11.368], [6.832, 3.751, 9.596], [5.948, 8.535, 12.28], [3.89, 1.062, 5.302], [5.192, 7.603, 6.09], [5.033, 1.614, 11.41], [0.968, 4.958, 10.078], [3.266, 5.743, 9.114], [1.665, 6.143, 9.286], [2.062, 2.992, 5.654], [9.553, 6.292, 6.064], [6.739, 4.906, 8.463], [4.602, 10.347, 6.099], [10.162, 10.208, 6.532], [0.714, 2.523, 7.842], [4.682, 3.587, 5.218], [3.867, 2.398, 7.56], [4.76, 0.493, 12.546], [3.344, 5.257, 12.387], [0.279, 1.008, 5.734], [8.704, 2.0, 9.128], [8.448, 8.628, 9.401], [3.622, 2.554, 5.941], [1.78, 7.552, 10.176], [0.902, 4.534, 12.965], [6.031, 7.421, 11.108], [6.201, 0.14, 6.267], [4.479, 6.776, 8.933], [8.722, 7.128, 15.512], [0.443, 1.321, 10.354], [4.22, 1.172, 8.586], [3.865, 1.336, 10.177], [7.399, 4.626, 5.33], [4.439, 8.884, 5.392], [8.222, 4.952, 7.777], [5.248, 6.187, 5.295], [5.913, 1.436, 8.633], [1.017, 6.368, 7.771], [5.783, 4.693, 5.713], [9.318, 7.638, 8.399], [8.52, 8.721, 15.318], [4.896, 4.701, 12.519], [3.349, 8.718, 12.28], [2.033, 5.655, 13.327], [9.645, 0.605, 12.682], [8.778, 4.847, 6.23], [4.648, 3.17, 11.832], [7.301, 9.563, 6.769], [8.658, 9.953, 5.991], [2.41, 5.682, 14.877], [8.788, 6.274, 14.12], [10.303, 7.266, 7.155], [6.607, 1.588, 11.001], [10.142, 0.188, 8.086], [4.367, 7.405, 7.46], [7.102, 2.136, 9.51], [7.586, 9.566, 8.372], [0.325, 8.695, 6.501], [10.347, 1.604, 8.853], [0.586, 2.57, 6.226], [5.364, 4.408, 14.03], [6.732, 8.081, 6.367], [9.288, 9.595, 10.398], [4.725, 7.804, 10.164], [8.763, 9.455, 21.768], [5.264, 6.732, 21.967], [1.765, 8.206, 23.353], [3.544, 8.075, 19.955], [3.506, 1.81, 23.777], [0.01, 0.37, 22.247], [5.257, 4.203, 21.77], [0.011, 5.619, 22.254], [8.722, 0.024, 18.138], [5.266, 8.206, 23.357], [3.492, 5.373, 20.086], [1.738, 2.52, 18.096], [7.012, 0.368, 22.254], [0.013, 8.11, 19.908], [7.01, 1.808, 23.782], [6.982, 2.821, 19.767], [0.014, 9.501, 23.72], [1.762, 6.732, 21.965], [8.744, 5.315, 18.269], [8.763, 3.884, 19.642], [1.76, 1.482, 21.961], [0.048, 0.114, 20.042], [8.758, 2.955, 23.358], [1.762, 9.21, 19.657], [3.524, 0.118, 20.064], [6.898, 5.351, 20.081], [7.08, 1.344, 18.248], [5.199, 7.82, 17.964], [1.758, 2.954, 23.354], [7.017, 9.502, 23.73], [0.079, 5.371, 20.095], [10.099, 6.615, 16.322], [3.513, 7.062, 23.777], [5.165, 5.324, 17.975], [3.555, 2.86, 19.791], [5.275, 3.935, 19.548], [10.479, 1.341, 18.264], [3.486, 6.657, 18.553], [0.01, 1.807, 23.778], [3.512, 5.619, 22.252], [8.763, 6.732, 21.966], [3.517, 1.38, 18.295], [1.729, 3.905, 19.625], [8.761, 1.485, 21.965], [10.447, 6.676, 18.455], [6.944, 8.076, 19.872], [3.516, 9.504, 23.728], [0.015, 7.06, 23.781], [1.737, 5.253, 18.017], [8.738, 9.242, 19.667], [5.269, 9.453, 21.772], [5.262, 1.481, 21.968], [8.796, 2.551, 18.02], [8.765, 8.206, 23.355], [7.011, 5.617, 22.255], [10.499, 2.828, 19.86], [5.284, 2.586, 17.884], [3.511, 0.368, 22.251], [7.001, 4.25, 23.732], [1.768, 9.453, 21.767], [1.844, 10.46, 18.074], [5.258, 2.956, 23.356], [7.006, 0.12, 20.085], [8.716, 7.815, 18.199], [5.267, 9.25, 19.656], [8.752, 4.205, 21.773], [7.015, 7.058, 23.782], [1.758, 4.203, 21.771], [7.052, 6.599, 18.443], [0.003, 4.25, 23.728], [3.507, 4.253, 23.728], [7.252, 6.676, 16.262], [3.455, 1.288, 16.234], [5.823, 5.875, 11.777], [0.124, 1.057, 16.234], [5.33, 0.008, 18.092], [4.815, 9.159, 14.538], [1.04, 9.565, 11.668], [6.997, 1.029, 16.127], [9.549, 5.794, 12.21], [1.796, 7.744, 18.132], [1.859, 3.374, 11.189], [5.091, 6.224, 15.506], [6.31, 9.32, 16.222], [0.744, 4.529, 16.014], [1.9, 10.281, 15.782], [5.263, 2.316, 15.582], [8.959, 0.383, 14.912]]}, "structure_after_r2SCAN": {"cell_angstrom": [10.5, 10.5, 29.0], "elements": "O Si O O Si O O O Si O O O Si Si O O Si O O Si Si Si O O O O O O O Si Si O O Si O Si Si O Si O O O O O O O Si O O Si O Si O Si O Si O O O Si O O O Si O O Si Si O O O O O O Hf O O Hf O Hf O Hf O O Hf O O O O O O Hf O O Hf Hf O O Hf O Hf O O O O O O Hf Hf Hf O Hf O Hf Hf O Hf O O O O Hf O O O Hf Hf O O Hf O O O Hf O O Hf O O O Hf O O O O O O O O O O Pb O Ca Pb Ca Pb Pb Ca Ca", "tags": "1110100111100111100000000110110111001101000010001111101001101001000010112221222212112121221121211111221121111122211211221122122112221211122212211111111111111111", "positions_angstrom": [[1.328, 7.128, 12.593], [1.88, 8.302, 11.592], [6.003, 6.17, 9.038], [5.727, 4.44, 7.305], [4.61, 9.454, 12.882], [9.86, 3.636, 5.906], [4.069, 10.345, 7.644], [7.495, 7.743, 10.391], [10.229, 0.085, 11.326], [6.838, 3.758, 9.592], [5.895, 8.685, 12.204], [3.89, 1.062, 5.302], [5.192, 7.603, 6.09], [4.985, 1.689, 11.366], [0.942, 5.004, 10.064], [3.258, 5.764, 9.129], [1.658, 6.179, 9.287], [2.062, 2.992, 5.654], [9.553, 6.292, 6.064], [6.739, 4.906, 8.463], [4.602, 10.347, 6.099], [10.162, 10.208, 6.532], [0.714, 2.523, 7.842], [4.682, 3.587, 5.218], [3.867, 2.398, 7.56], [4.661, 0.6, 12.508], [3.255, 5.304, 12.238], [0.279, 1.008, 5.734], [8.7, 1.995, 9.134], [8.453, 8.642, 9.4], [3.622, 2.554, 5.941], [1.743, 7.633, 10.092], [0.834, 4.604, 12.91], [6.005, 7.534, 11.081], [6.201, 0.14, 6.267], [4.479, 6.776, 8.933], [8.599, 7.558, 15.12], [0.479, 1.334, 10.313], [4.22, 1.172, 8.586], [3.838, 1.339, 10.146], [7.399, 4.626, 5.33], [4.439, 8.884, 5.392], [8.222, 4.952, 7.777], [5.248, 6.187, 5.295], [5.913, 1.446, 8.624], [1.017, 6.368, 7.771], [5.783, 4.693, 5.713], [9.318, 7.638, 8.399], [8.386, 9.144, 14.92], [4.823, 4.805, 12.383], [3.315, 8.785, 12.14], [1.97, 5.734, 13.217], [9.594, 0.827, 12.531], [8.778, 4.847, 6.23], [4.595, 3.258, 11.696], [7.301, 9.563, 6.769], [8.658, 9.953, 5.991], [2.393, 5.787, 14.74], [8.566, 6.71, 13.708], [10.303, 7.266, 7.155], [6.57, 1.623, 10.999], [10.142, 0.188, 8.086], [4.367, 7.405, 7.46], [7.096, 2.141, 9.517], [7.586, 9.566, 8.372], [0.325, 8.695, 6.501], [10.347, 1.604, 8.853], [0.586, 2.57, 6.226], [5.334, 4.552, 13.86], [6.732, 8.081, 6.367], [9.289, 9.62, 10.375], [4.737, 7.882, 10.08], [8.631, 9.979, 21.331], [5.131, 7.256, 21.53], [1.632, 8.73, 22.916], [3.405, 8.577, 19.525], [3.373, 2.334, 23.34], [-0.122, 0.894, 21.81], [5.124, 4.727, 21.333], [-0.122, 6.143, 21.817], [8.623, 0.514, 17.683], [5.134, 8.73, 22.92], [3.366, 5.879, 19.648], [1.61, 3.075, 17.646], [6.879, 0.892, 21.817], [-0.111, 8.612, 19.46], [6.877, 2.332, 23.345], [6.854, 3.33, 19.358], [-0.119, 10.025, 23.283], [1.629, 7.256, 21.528], [8.624, 5.808, 17.849], [8.638, 4.393, 19.23], [1.628, 2.006, 21.524], [-0.086, 0.618, 19.616], [8.625, 3.479, 22.921], [1.625, 9.709, 19.234], [3.388, 0.623, 19.625], [6.772, 5.848, 19.658], [6.958, 1.843, 17.863], [5.081, 8.3, 17.554], [1.626, 3.478, 22.917], [6.884, 10.026, 23.293], [-0.059, 5.878, 19.66], [9.972, 7.055, 15.89], [3.381, 7.586, 23.34], [5.044, 5.813, 17.552], [3.418, 3.359, 19.371], [5.145, 4.434, 19.139], [10.352, 1.85, 17.884], [3.346, 7.17, 18.125], [-0.122, 2.331, 23.341], [3.379, 6.143, 21.815], [8.63, 7.256, 21.529], [3.389, 1.882, 17.893], [1.606, 4.43, 19.231], [8.628, 2.009, 21.528], [10.326, 7.179, 18.002], [6.818, 8.59, 19.452], [3.383, 10.028, 23.291], [-0.118, 7.584, 23.344], [1.596, 5.768, 17.638], [8.619, 9.742, 19.236], [5.136, 9.977, 21.335], [5.129, 2.005, 21.531], [8.671, 3.052, 17.612], [8.632, 8.73, 22.918], [6.878, 6.141, 21.818], [10.385, 3.327, 19.437], [5.159, 3.068, 17.488], [3.378, 0.892, 21.814], [6.869, 4.774, 23.294], [1.635, 9.977, 21.33], [1.693, 10.99, 17.666], [5.125, 3.48, 22.919], [6.888, 0.63, 19.638], [8.582, 8.32, 17.77], [5.129, 9.744, 19.238], [8.62, 4.729, 21.336], [6.883, 7.582, 23.345], [1.626, 4.727, 21.334], [6.94, 7.095, 18.054], [-0.129, 4.774, 23.29], [3.374, 4.777, 23.291], [7.144, 7.124, 15.895], [3.309, 1.756, 15.825], [5.744, 5.992, 11.677], [0.052, 1.636, 15.834], [5.187, 0.503, 17.679], [4.658, 9.255, 14.442], [0.99, 9.63, 11.663], [6.885, 1.459, 15.76], [9.427, 5.8, 12.046], [1.673, 8.273, 17.683], [1.797, 3.423, 11.234], [5.025, 6.586, 15.212], [6.271, 9.721, 15.945], [0.608, 4.72, 15.825], [1.759, 10.78, 15.387], [5.168, 2.715, 15.239], [8.838, 0.806, 14.714]]}, "run_times": ["melt and quench of 2 cells with the learned potential PET-MAD, 64 runs (160 atoms): 2,418 to 5,605 s each on 4 vCPUs (AMD EPYC, Intel Xeon).", "r²SCAN relaxation, 128 runs (160 atoms): 101 to 1,026 s each on 16 vCPUs (AMD EPYC, Intel Xeon).", "HSE06 single point, 4 runs (160 atoms): 413 to 654 s each on 16 vCPUs (AMD EPYC)."]}